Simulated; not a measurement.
{"formula": "Zn2SnSiN4", "space_group": "I-4", "property": "piezoelectric response", "method": {"name": "r²SCAN, from the Berry phases and stresses of strained cells, the Born charges and the vibrations at Γ, at 0 K", "program": "dft", "known_error": "In our tests of r²SCAN on three crystals like wurtzite, d₃₃ was 2 to 20% from the measured one, and a soft crystal's coefficients, or those whose electrons' and atoms' parts largely cancel, can be much further off."}, "notes": ["The coefficients are the independent ones of one domain, in Voigt's notation, with x along a and y in the plane of a and b. e is for a held strain, and d for a free crystal. Both change sign in the inverted crystal.", "The values leave out spin–orbit coupling.", "The remaining notes are on the crystal's structure and ground state.", "The gap in r²SCAN is typically 20 to 30% too narrow, by our tests."], "values": {"largest_longitudinal_e_C_per_m2": 0.61, "largest_longitudinal_d_pC_per_N": 2.4, "largest_shear_d_pC_per_N": 4.4, "size_of_hydrostatic_d_pC_per_N": 0.0, "largest_longitudinal_g_mV_m_per_N": 25.1, "largest_thickness_coupling_k2_percent": 1.1, "largest_shear_thickness_coupling_k2_percent": 2.7, "largest_clamped_film_e31f_C_per_m2": 0.59, "largest_harvesting_figure_GPa": 3.8, "e_C_per_m2": {"e14": -0.58, "e15": -0.1, "e31": -0.12, "e36": -0.4}, "d_pC_per_N": {"d14": -4.4, "d15": -0.8, "d31": -1.0, "d36": -3.2}, "elastic_constants_GPa": {"C11": 254, "C12": 136, "C13": 147, "C33": 257, "C44": 132, "C66": 124, "C16": -1.8}}, "structure": {"cell": {"a": 4.589, "c": 8.936}, "sites": [["Zn", "2a", 0, 0, 0], ["Zn", "2c", 0, 0.5, 0.25], ["Sn", "2b", 0, 0, 0.5], ["Si", "2d", 0, 0.5, 0.75], ["N", "8g", 0.2197, 0.2762, 0.8626]], "relaxed_in": "r²SCAN", "starting_structure": "a calculated one from the Open Quantum Materials Database"}, "ground_state": {"method": "r²SCAN", "program": "dft", "energy_above_hull_meV_per_atom": 26, "magnetic_order": "none"}, "notes_on_the_results": {"notes": ["The longitudinal e is largest in size along (x, y, z) = (0.63, 0.52, 0.58), at −0.61 C/m². Of that, +0.95 comes from the electrons with the atoms held, and −1.56 from the atoms' shifts.", "A plate's most nearly longitudinal thickness vibration has a coupling k² of up to 1.1%, with the plate's normal along (x, y, z) = (0.66, 0.51, 0.56). Along it, the static permittivity with the cell held is 10.6, and the stiffness against stretching is 350 GPa. A shear thickness vibration's k² is up to 2.7%, with the normal along (x, y, z) = (0.77, 0.64, 0.00). Its motion is along (x, y, z) = (0.00, 0.00, 1.00), with an e of 0.59 C/m² in size and a stiffness at zero field of 132 GPa. The static permittivity along that normal is 10.6.", "In a film that its substrate holds in the plane, the transverse coefficient e₃₁,f, which is the charge on its faces for a stretch in the plane, is up to 0.59 C/m² in size, with the film's normal along (x, y, z) = (0.05, 0.99, 0.09). With that normal, e₃₁,f is −0.59 C/m² for a stretch along (x, y, z) = (0.71, −0.10, 0.70), against +0.56 for one across that. Of the −0.59, +0.81 comes from the electrons with the atoms held, and −1.40 from the atoms' shifts. The harvesting figure e₃₁,f²/ε is up to 3.8 GPa, with the normal along (x, y, z) = (0.06, 0.99, 0.08), where the film's relative permittivity is 10.6.", "In size, the largest longitudinal d is 2.4 pC/N, along (x, y, z) = (0.66, 0.49, 0.58). The largest voltage coefficient g of a plate with electrodes on its faces, which is d over the free crystal's permittivity, both along its normal, is 25.1 mV m/N, along (x, y, z) = (0.66, 0.49, 0.58). The largest shear coefficient of any cut is 4.4 pC/N in size, with the field along (x, y, z) = (0.09, 1.00, 0.00), and the shear in the plane normal to the field. The crystal isn't polar, so an equal pressure on all sides gives no polarisation."]}, "run_times": {"this_property": ["r²SCAN DFPT Γ-point phonons, permittivity and Born charges with their ground state (8 atoms, 144 k-points, further k-points of its own for the field's response): 20 s on 16 vCPUs (AMD EPYC).", "r²SCAN single point with Berry-phase polarisation, 5 runs (8 atoms, 7×7×7 k-mesh): 11 to 26 s each on 4 vCPUs (AMD EPYC), summing to 87 s.", "Together these used 11 vCPU-minutes."]}}